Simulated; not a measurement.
{"material": "amorphous SiO₂/largely crystalline HfO₂ with an oxide layer of 50% Rb and 50% Tb", "family": "dipole layers between amorphous silica and largely crystalline hafnia", "design": {"dopant": "Rb", "codopant": "Tb", "share": 50}, "added_cations_1e14_per_cm2": {"Rb": 3.63, "Tb": 3.63}, "method": "Learned potentials made this structure. NEP89 quenched the two films, and PET-MAD relaxed them, and then, with every mass set to 25 u, melted the middle of the stack at 5000 K, held it at 3200 K for 4.5 ps, cooled it to 1400 K in 9 ps and then to 100 K, and relaxed it. r²SCAN in our DFT code at 500 eV (PAW, Γ point, dipole correction) then relaxed it for up to 12 steps, towards 0.12 eV/Å. Atoms tagged 0 stayed where the potentials put them, and those tagged 2 moved as one body. The undoped stacks' and crystalline oxides' values were calculated beforehand in our DFT code, with the same PAW files. A threshold shift is the vacuum step of a blank, which is the same stack with a layer of HfO₂, less this stack's. The learned potential is poor for open 4f shells, so it melted Y in place of Tb, and only the DFT relaxation tells the two apart. There Tb is trivalent, with its 4f electrons held in the core, so their levels are left out of the gap.", "check_against_measurements": "This method missed its check: for six elements, differences between mean shifts were 0.32 V off, where 0.25 was allowed and predicting no change gives 0.44. That supports a large change's direction, and not its size. The other quantities are unchecked. No measured shift was compared for Rb. No measured shift was compared for Tb.", "limits": "There is no silicon channel, gate metal or fixed charge, and the layer was put at the interface by hand. The potentials have no explicit long-range electrostatics. PET-MAD's energies favour large dipoles more than r²SCAN's do, so it probably exaggerates differences between layers. The slab's free faces can set its gap. The melt's height is fixed by an assumed volume for each oxide, which the added thickness mostly repeats.", "note": "This is one small glass. Its step scatters from glass to glass by 0.6 to 1.2 V, depending on the layer, so only the mean of many is a prediction. A state's shares are as our DFT code divides it among the atoms, and another division would give other shares.", "caution": "Some of these results are doubtful; see the notes after them.", "zero_of_the_shifts": "The blank only adds HfO₂ to HfO₂, which should shift nothing, yet its vacuum step lies 0.26 ± 0.05 V from that of the stack with no layer, for an unknown cause. So the zero of these shifts is unsure by about that much, and those from the blank were mostly more negative than the measured ones.", "threshold_shift_of_all_cells_V": {"mean": -1.155, "standard_error": 0.095, "cells": 125, "mean_from_the_stack_with_no_layer": -0.887}, "r2SCAN": {"vacuum_step_hafnia_less_silica_eV": 0.477, "slab_gap_eV": 3.405, "highest_filled_state_shares": {"O": 0.94, "Si": 0.0, "Hf": 0.05, "Rb": 0.01, "Tb": 0.01}, "lowest_empty_state_shares": {"O": 0.69, "Si": 0.26, "Hf": 0.0, "Rb": 0.04, "Tb": 0.01}, "threshold_shift_V": -2.302, "largest_force_left_eV_per_angstrom": 0.056, "dopants": {"Rb": {"effective_coordination_number": 6.09, "oxygen_bond_angstrom": 3.033, "share_of_its_oxygens_on_Si": 0.55, "share_of_its_oxygens_on_Hf": 0.45}, "Tb": {"effective_coordination_number": 4.89, "oxygen_bond_angstrom": 2.247, "share_of_its_oxygens_on_Si": 0.2, "share_of_its_oxygens_on_Hf": 0.73}}, "Si_O_Si_bridges": 46, "oxygens_on_one_Si": 4, "O_O_bonds": 0}, "structure_from_the_learned_potentials": {"cell_angstrom": [10.5, 10.5, 29.0], "elements": "O Si O O O O O O Si Si O O O Si O O O Si O O Si O O O Si Si O Si Si Si Si O O O O O O Si Si O Si O Si O O O O O Si Si O O O Si O O O Si O O Si O Si O O Si Si O O O O O Hf O O O Hf O O O O O O O O O Hf O Hf O O O O O O O Hf O O O O O Hf O Hf O O O Hf O Hf Hf Hf O O O Hf O Hf Hf O O O Hf Hf O Hf O Hf O O Hf O O O Hf O Hf Hf Hf O Hf O O Rb Rb Tb O Tb O O Rb Rb Tb Tb O O O O O", "tags": "1100001100011111010100011011000110001000100101011100010010010101011010002121112222112222121221221112211112122222121211112112212221221111121221111111111111111111", "positions_angstrom": [[0.907, 4.131, 11.582], [0.69, 1.249, 9.138], [7.84, 9.416, 5.535], [8.157, 5.403, 7.324], [1.144, 0.239, 5.782], [3.814, 4.537, 5.522], [7.222, 8.617, 9.882], [7.018, 0.864, 9.437], [5.002, 1.686, 6.057], [2.759, 5.348, 6.485], [5.724, 2.92, 5.311], [5.62, 0.041, 13.088], [5.052, 10.002, 10.288], [4.902, 9.744, 11.916], [8.761, 3.854, 11.809], [7.608, 6.357, 11.474], [7.448, 3.324, 8.833], [10.039, 3.776, 10.8], [1.737, 1.59, 7.904], [3.229, 9.8, 12.054], [8.158, 5.497, 5.697], [0.932, 2.723, 5.584], [3.029, 6.828, 5.903], [9.545, 4.849, 9.637], [10.144, 8.67, 11.803], [9.995, 9.21, 8.587], [10.05, 8.609, 10.108], [2.181, 3.399, 12.415], [6.322, 9.556, 6.101], [4.019, 7.942, 6.519], [8.679, 4.283, 8.374], [5.031, 5.482, 9.926], [0.325, 7.423, 12.458], [1.177, 5.092, 6.384], [6.14, 9.698, 7.719], [0.122, 8.522, 5.539], [2.101, 1.746, 12.272], [4.744, 5.787, 8.381], [5.435, 4.437, 5.766], [9.903, 0.354, 8.637], [7.579, 4.921, 12.328], [5.652, 0.36, 5.441], [0.051, 3.935, 6.162], [6.105, 4.28, 11.986], [9.838, 3.474, 7.556], [5.197, 2.8, 9.997], [8.956, 8.503, 7.575], [1.696, 0.398, 10.09], [1.902, 0.239, 11.693], [6.274, 2.218, 8.942], [4.578, 7.365, 7.956], [5.369, 8.294, 5.687], [9.338, 4.465, 5.208], [7.264, 7.935, 11.373], [8.583, 6.984, 5.296], [2.973, 9.179, 6.428], [10.434, 2.403, 10.014], [1.333, 9.26, 6.385], [5.412, 1.902, 7.602], [3.477, 4.012, 11.551], [9.041, 8.372, 5.953], [5.795, 8.272, 12.05], [1.845, 1.586, 6.284], [8.465, 8.759, 12.212], [5.596, 4.886, 7.328], [4.942, 4.117, 10.895], [6.352, 9.882, 9.314], [3.397, 1.702, 5.874], [0.495, 10.051, 12.198], [3.217, 5.222, 8.068], [0.969, 8.95, 7.942], [6.674, 5.241, 5.067], [6.496, 7.8, 23.506], [1.578, 4.095, 18.139], [10.452, 6.061, 23.88], [3.863, 7.818, 18.416], [5.028, 8.021, 16.553], [6.545, 2.39, 19.465], [2.394, 9.557, 23.927], [5.198, 9.548, 23.876], [2.712, 4.302, 22.103], [10.493, 4.313, 21.917], [4.166, 0.958, 18.277], [4.109, 2.569, 20.34], [2.394, 6.051, 23.921], [7.968, 0.803, 22.116], [6.494, 0.8, 23.503], [7.64, 9.553, 23.933], [0.261, 4.337, 19.761], [10.499, 0.804, 21.92], [9.396, 7.734, 18.202], [10.444, 2.564, 23.871], [2.718, 0.802, 22.112], [1.564, 0.94, 18.217], [5.249, 7.794, 21.918], [7.971, 7.807, 22.122], [2.943, 9.786, 18.292], [8.89, 8.976, 15.653], [9.055, 0.966, 18.142], [5.242, 4.299, 21.91], [2.388, 2.556, 23.922], [7.423, 2.926, 16.289], [5.42, 0.76, 19.861], [9.439, 9.612, 20.286], [2.74, 2.546, 18.786], [0.001, 7.818, 21.927], [1.322, 9.21, 19.299], [7.965, 4.308, 22.11], [3.832, 6.051, 22.393], [7.635, 2.553, 23.922], [9.083, 6.057, 22.406], [1.244, 4.305, 23.5], [2.824, 5.859, 17.97], [5.247, 0.796, 21.915], [1.324, 2.565, 20.188], [5.197, 6.044, 23.872], [5.387, 7.765, 19.795], [1.334, 6.187, 19.578], [0.108, 7.802, 19.854], [8.044, 6.077, 18.605], [5.193, 2.552, 23.869], [3.449, 9.321, 16.418], [4.023, 9.617, 20.244], [1.25, 7.807, 23.51], [1.245, 0.806, 23.505], [4.111, 5.98, 20.188], [3.834, 9.552, 22.399], [7.64, 6.05, 23.931], [9.078, 2.557, 22.397], [6.712, 4.586, 18.152], [10.45, 9.565, 23.891], [3.829, 2.553, 22.392], [4.055, 4.091, 18.267], [6.296, 9.725, 16.288], [8.366, 5.977, 16.51], [8.023, 2.79, 18.132], [6.506, 9.641, 19.495], [6.49, 4.301, 23.498], [10.466, 0.866, 19.692], [9.087, 9.557, 22.411], [2.719, 7.805, 22.115], [5.401, 4.367, 19.746], [9.329, 2.539, 20.229], [9.338, 6.049, 20.286], [2.792, 6.542, 14.058], [10.023, 3.307, 14.931], [10.027, 7.221, 16.101], [4.37, 6.062, 16.519], [7.106, 9.132, 14.364], [6.015, 7.389, 14.918], [6.531, 7.546, 17.987], [1.656, 6.557, 10.149], [4.628, 1.361, 15.382], [6.594, 5.082, 15.807], [7.983, 9.514, 17.703], [7.714, 5.052, 13.893], [2.162, 3.833, 13.908], [1.525, 6.602, 16.674], [6.627, 6.135, 20.117], [9.319, 4.349, 18.344]]}, "structure_after_r2SCAN": {"cell_angstrom": [10.5, 10.5, 29.0], "elements": "O Si O O O O O O Si Si O O O Si O O O Si O O Si O O O Si Si O Si Si Si Si O O O O O O Si Si O Si O Si O O O O O Si Si O O O Si O O O Si O O Si O Si O O Si Si O O O O O Hf O O O Hf O O O O O O O O O Hf O Hf O O O O O O O Hf O O O O O Hf O Hf O O O Hf O Hf Hf Hf O O O Hf O Hf Hf O O O Hf Hf O Hf O Hf O O Hf O O O Hf O Hf Hf Hf O Hf O O Rb Rb Tb O Tb O O Rb Rb Tb Tb O O O O O", "tags": "1100001100011111010100011011000110001000100101011100010010010101011010002121112222112222121221221112211112122222121211112112212221221111121221111111111111111111", "positions_angstrom": [[0.858, 4.165, 11.607], [0.663, 1.286, 9.138], [7.84, 9.416, 5.535], [8.157, 5.403, 7.324], [1.144, 0.239, 5.782], [3.814, 4.537, 5.522], [7.181, 8.688, 9.845], [6.967, 0.885, 9.475], [5.002, 1.686, 6.057], [2.759, 5.348, 6.485], [5.724, 2.92, 5.311], [5.531, 0.388, 12.68], [4.882, 10.004, 10.094], [4.787, 9.862, 11.739], [8.693, 3.956, 11.768], [7.5, 6.441, 11.3], [7.448, 3.324, 8.833], [9.998, 3.815, 10.81], [1.737, 1.59, 7.904], [3.134, 9.825, 11.993], [8.158, 5.497, 5.697], [0.932, 2.723, 5.584], [3.029, 6.828, 5.903], [9.555, 4.878, 9.613], [10.053, 8.745, 11.79], [9.995, 9.21, 8.587], [10.042, 8.61, 10.102], [2.161, 3.458, 12.415], [6.322, 9.556, 6.101], [4.019, 7.942, 6.519], [8.679, 4.283, 8.374], [5.014, 5.508, 9.924], [0.197, 7.531, 12.543], [1.177, 5.092, 6.384], [6.14, 9.698, 7.719], [0.122, 8.522, 5.539], [2.049, 1.807, 12.286], [4.744, 5.787, 8.381], [5.435, 4.437, 5.766], [9.903, 0.354, 8.637], [7.528, 5.062, 12.249], [5.652, 0.36, 5.441], [0.051, 3.935, 6.162], [6.07, 4.333, 11.976], [9.838, 3.474, 7.556], [5.171, 2.844, 9.973], [8.956, 8.503, 7.575], [1.668, 0.46, 10.094], [1.829, 0.307, 11.7], [6.254, 2.238, 8.95], [4.578, 7.365, 7.956], [5.369, 8.294, 5.687], [9.338, 4.465, 5.208], [7.165, 8.02, 11.335], [8.583, 6.984, 5.296], [2.973, 9.179, 6.428], [10.392, 2.438, 10.012], [1.333, 9.26, 6.385], [5.412, 1.902, 7.602], [3.428, 4.032, 11.482], [9.041, 8.372, 5.953], [5.683, 8.417, 11.931], [1.845, 1.586, 6.284], [8.383, 8.852, 12.137], [5.596, 4.886, 7.328], [4.914, 4.146, 10.886], [6.287, 9.92, 9.293], [3.397, 1.702, 5.874], [0.402, 10.13, 12.157], [3.217, 5.222, 8.068], [0.969, 8.95, 7.942], [6.674, 5.241, 5.067], [6.343, 8.702, 23.15], [1.428, 4.96, 17.774], [10.299, 6.963, 23.524], [3.758, 8.699, 18.061], [4.924, 8.845, 16.225], [6.388, 3.287, 19.214], [2.241, 10.459, 23.571], [5.046, 10.451, 23.52], [2.56, 5.204, 21.747], [10.34, 5.215, 21.56], [4.03, 1.852, 17.899], [3.941, 3.454, 19.984], [2.242, 6.954, 23.565], [7.815, 1.705, 21.759], [6.341, 1.702, 23.147], [7.487, 10.456, 23.576], [0.12, 5.225, 19.414], [10.346, 1.706, 21.563], [9.286, 8.575, 17.834], [10.292, 3.466, 23.514], [2.565, 1.704, 21.756], [1.42, 1.808, 17.874], [5.096, 8.696, 21.562], [7.818, 8.709, 21.766], [2.823, 10.658, 17.912], [8.864, 9.845, 15.334], [8.948, 1.86, 17.806], [5.089, 5.201, 21.554], [2.235, 3.458, 23.566], [7.234, 3.676, 16.08], [5.252, 1.65, 19.513], [9.31, 10.496, 19.896], [2.594, 3.418, 18.432], [-0.152, 8.72, 21.571], [1.198, 10.029, 18.857], [7.812, 5.21, 21.754], [3.68, 6.953, 22.037], [7.483, 3.456, 23.565], [8.93, 6.959, 22.05], [1.092, 5.208, 23.143], [2.702, 6.712, 17.669], [5.095, 1.698, 21.559], [1.172, 3.452, 19.829], [5.045, 6.947, 23.516], [5.263, 8.659, 19.456], [1.192, 7.059, 19.224], [-0.027, 8.684, 19.503], [7.914, 6.962, 18.272], [5.04, 3.454, 23.512], [3.359, 10.17, 16.053], [3.862, 10.523, 19.873], [1.098, 8.709, 23.154], [1.092, 1.708, 23.148], [3.955, 6.872, 19.818], [3.681, 10.455, 22.042], [7.488, 6.952, 23.574], [8.925, 3.459, 22.04], [6.592, 5.454, 17.86], [10.297, 10.467, 23.534], [3.676, 3.455, 22.036], [3.92, 4.964, 17.927], [6.205, 10.517, 15.935], [8.222, 6.825, 16.177], [7.876, 3.65, 17.902], [6.356, 10.548, 19.136], [6.338, 5.203, 23.142], [10.333, 1.756, 19.343], [8.934, 10.459, 22.054], [2.566, 8.707, 21.758], [5.249, 5.252, 19.422], [9.177, 3.432, 19.874], [9.199, 6.939, 19.931], [2.727, 6.856, 13.878], [10.174, 4.078, 15.248], [9.925, 8.021, 15.718], [4.241, 6.895, 16.198], [7.074, 9.84, 14.088], [5.983, 8.106, 14.661], [6.424, 8.422, 17.668], [1.664, 6.602, 10.228], [4.548, 2.12, 15.012], [6.441, 5.822, 15.579], [7.904, 10.377, 17.39], [7.67, 5.43, 13.755], [2.262, 3.961, 13.884], [1.424, 7.385, 16.31], [6.482, 7.027, 19.791], [9.193, 5.218, 17.99]]}, "notes_on_the_results": {"known_limit": "Where our DFT code holds a lanthanide's 4f shell in the core, it uses pslibrary's PAW files with an added f projector. That projector was set by agreement with VASP, so a repeat in VASP isn't wholly independent. "}, "run_times": ["melt and quench of 2 cells with the learned potential PET-MAD, 64 runs (160 atoms): 2,003 to 4,885 s each on 4 vCPUs (AMD EPYC, Intel Xeon).", "r²SCAN relaxation in our DFT code, 125 runs (160 atoms): 117 to 984 s each on 16 vCPUs (AMD EPYC, Intel Xeon).", "HSE06 single point in our DFT code, 4 runs (160 atoms): 508 to 634 s each on 16 vCPUs (AMD EPYC)."]}